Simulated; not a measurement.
{"formula": "Ag2HgCl4", "space_group": "I-42m", "property": "relaxed structure and formation energy", "method": {"name": "r²SCAN+rVV10", "program": "dft"}, "notes": ["The values with spin–orbit coupling rest on a further run, with no atom moved. All the others leave it out.", "The hull is built from a list of measured and predicted phases of these elements, in the same method. Most of those were relaxed by a learned potential and then loosely by DFT, which in a few left the potential's cell as it was.", "In our tests the cohesive energies of 22 transition metals missed by 0.4 eV per atom on average, and a compound carries its elements' errors in proportion.", "The formation energy is relative to fcc Ag, solid Hg and Cl₂ molecules.", "r²SCAN+rVV10 puts Cu's and Ag's filled d levels too high, so such a compound's gap is typically 1 to 2 eV too narrow, and can close."], "caution": "Some of these results are doubtful; see the notes after them.", "structure": {"cell": {"a": 5.414, "c": 12.544}, "sites": [["Ag", "4d", 0, 0.5, 0.25], ["Hg", "2a", 0, 0, 0], ["Cl", "8i", 0.2718, 0.2718, 0.1135]], "relaxed_in": "r²SCAN+rVV10", "before_relaxation": {"source": "a calculated one, made by putting other elements into a structure from the Materials Project or the Crystallography Open Database and relaxing it with the learned potential PET-OMat", "space_group": "I-42m", "cell": {"a": 6.073, "c": 11.916}, "sites": [["Ag", "4d", 0, 0.5, 0.25], ["Hg", "2a", 0, 0, 0], ["Cl", "8i", 0.2417, 0.2417, 0.1258]]}}, "values": {"formation_energy_eV_per_atom": -0.66, "energy_above_hull_meV_per_atom": 87, "cohesive_energy_eV_per_atom": 2.42, "band_gap_eV": 1.47, "gap_is_direct": true, "least_direct_gap_eV": 1.47, "density_g_per_cm3": 5.04, "volume_Å3_per_atom": 26.26, "magnetic_order": "none", "formation_energy_with_spin_orbit_eV_per_atom": -0.656, "band_gap_with_spin_orbit_eV": 1.41, "least_direct_gap_with_spin_orbit_eV": 1.41, "dimensions_of_bonding": 3, "is_polar": false, "nearest_neighbours_Å": {"Hg–Cl": 2.52, "Ag–Cl": 2.57}, "neighbours": {"Ag": "4 Cl at 2.57 Å [AgCl₄ tetrahedron, angles 97 to 116°]", "Hg": "4 Cl at 2.52 Å [HgCl₄ tetrahedron]", "Cl": "1 Hg at 2.52 Å and 2 Ag at 2.57 Å"}, "shortest_distances_of_other_pairs_Å": {"Ag–Ag": 3.83}, "lowest_mixture_of_other_formulas": [{"formula": "AgCl", "space_group": "Fm-3m", "share_of_atoms": 0.571, "formation_energy_eV_per_atom": -0.673, "structure_is_from": "the Materials Project"}, {"formula": "HgCl2", "space_group": "Pnma", "share_of_atoms": 0.429, "formation_energy_eV_per_atom": -0.845, "structure_is_from": "the Materials Project"}], "energy_above_that_mixture_meV_per_atom": 87}, "notes_on_the_results": {"notes": ["DFT reaches this structure both by itself and after a learned potential has taken the relaxation's first steps. No distortion of lower symmetry was looked for, except any that an order of spins or orbitals brings, so the crystal may be unstable against one.", "Through its 4 Cl, Ag shares corners with 4 Ag (Ag–Cl–Ag 96°) and 4 Hg. Through its 4 Cl, Hg shares corners with 8 Ag.", "Another structure of this formula, one built by analogy with a form of Ag₂HgI₄, in space group I-4, lies 1 meV per atom below the crystal, which counts as a tie, and has nearly the same volume.", "No moments survive from a start with parallel spins.", "The band gap is direct, at Γ."], "on_the_method": {"known_error": "On compounds with a large volume per atom in our tests, it missed measured formation enthalpies by 0.06 eV per atom and volumes by 1.7% on average. Its competing phases and elements may have used any of our builds. Put on one zero, their energies agreed within 0.13 meV per atom in nine of ten, but about one magnetic run in fifty ended in another state."}}, "run_times": {"relaxation_and_ground_state": ["r²SCAN+rVV10 single point, 4 runs (7 atoms): from 6 s (32 k-points) to 21 s (75 k-points, spin-polarised) on 4 vCPUs (Intel Xeon), summing to 59 s.", "r²SCAN+rVV10 relaxation, 4 runs (7 atoms): from 9 s (32 k-points, 2 steps) to 21 s (75 k-points, 7 steps) on 4 vCPUs (Intel Xeon), summing to 53 s.", "r²SCAN+rVV10 single point with band energies, 2 runs (7 atoms, 75 k-points): 10 s (bands at 10 k-points) and 15 s (bands at 38 k-points) on 4 vCPUs (Intel Xeon).", "r²SCAN+rVV10+SOC single point with band energies (7 atoms, 32 k-points, bands at 9 k-points): 19 s on 4 vCPUs (Intel Xeon).", "Together these used 10 vCPU-minutes."]}}